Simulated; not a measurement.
{"formula": "PdGeF6", "space_group": "R-3", "property": "effective masses", "method": {"name": "r²SCAN without spin–orbit coupling or phonons, as the bare bands' conductivity masses, averaged over each edge's carriers at 300 K", "program": "The DFT code and BoltzTraP2 26.3.1", "known_error": "We have no test on magnets or on bands as narrow as its electrons' and holes', whose masses depend strongly on the functional, and whose real carriers often hop as small polarons."}, "notes": ["A carrier's mass is the harmonic mean over directions.", "The distance to the next band is the least at one k-point, among the states within 0.1 eV of the edge.", "The moments are held in their order, which a real crystal may have lost at 300 K. Another order, even of nearly the same energy, can halve or double a heavy mass.", "Values are capped at 50 mₑ. A heavier mass is only rough, and the interpolation's noise can make it far too light.", "The remaining notes are on the crystal's structure and ground state.", "r²SCAN can choose the wrong magnetic order, or give one to a crystal that really has none."], "caution": "Some of these results are doubtful; see the notes after them.", "structure": {"cell": {"a": 5.009, "c": 13.786}, "sites": [["Pd", "3a", 0, 0, 0], ["Ge", "3b", 0, 0, 0.5], ["F", "18f", -0.0012, 0.2935, 0.5754]], "relaxed_in": "r²SCAN", "starting_structure": "a calculated one, made by putting other elements into a structure from the Materials Project or the Crystallography Open Database and relaxing it with the learned potential PET-OMat"}, "values": {"electron_mass_mₑ": 20, "electron_masses_by_direction_mₑ": {"in the ab plane": 15, "along c": "over 50"}, "electron_density_of_states_mass_mₑ": 21, "effective_density_of_conduction_states_at_300_K_per_cm3": 2.3e+21, "distance_to_the_next_conduction_band_of_its_spin_eV": 0.05, "hole_mass_mₑ": 19, "hole_masses_by_direction_mₑ": {"in the ab plane": 28, "along c": 11}, "hole_density_of_states_mass_mₑ": 28, "effective_density_of_valence_states_at_300_K_per_cm3": 3.7e+21, "distance_to_the_next_valence_band_of_its_spin_eV": 0.0}, "ground_state": {"method": "r²SCAN", "program": "dft", "energy_above_hull_meV_per_atom": 0, "magnetic_order": "antiferromagnetic"}, "notes_on_the_results": {"notes": ["Electrons: 14.6 mₑ in the ab plane and 72 along c, with a harmonic mean of 19.9. Their density-of-states mass, with all bands and valleys, is 20.5 mₑ. At the edge's own wavevector, the next band of its spin lies 0.15 eV higher. Among the states within 0.1 eV of the edge, that vertical distance falls to about 0.05 eV.", "Two bands of one spin meet at the valence top.", "The gap of these bands, 2.52 eV, is well under HSE06's, 4.33, so their edges may be other states than the real ones, or have other shapes.", "The magnetic cell is twice as large as the crystal's primitive cell. That folds the bands, so the next band can be the same one, brought from another wavevector.", "The remaining notes are on the crystal's structure and ground state.", "Without a U, the gap in r²SCAN of a compound with moments on an open d shell can be several times too narrow."]}, "run_times": {"this_property": ["r²SCAN single point with band energies, 4 runs (16 atoms, 256 k-points, spin-polarised): from 12 s (bands at 46 k-points) to 31 s (bands at 320 k-points) on 16 vCPUs, summing to 94 s.", "BoltzTraP2, band interpolation and Boltzmann transport (16 atoms, 14 bands, 266 irreducible k-points): 7 s on 4 vCPUs (AMD EPYC).", "Together these used 26 vCPU-minutes."]}}